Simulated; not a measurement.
{"formula": "LaIr2SnSb", "space_group": "P4/nmm", "property": "band gap", "method": {"name": "HSE06, without phonons or spin–orbit coupling, but for the values that name the coupling", "program": "dft", "known_error": "In our tests HSE06 closed several narrow gaps, of up to 0.3 eV, and an optical one of 0.75 eV. A zero can also be false where the real crystal has a lower symmetry."}, "values": {"band_gap_eV": 0.0, "band_gap_with_spin_orbit_eV": 0.0}, "structure": {"origin_choice": 2, "cell": {"a": 4.573, "c": 10.514}, "sites": [["La", "2c", 0.25, 0.25, 0.2498], ["Ir", "2a", 0.75, 0.25, 0], ["Ir", "2c", 0.25, 0.25, 0.6199], ["Sn", "2c", 0.25, 0.25, 0.8689], ["Sb", "2b", 0.75, 0.25, 0.5]], "relaxed_in": "r²SCAN", "starting_structure": "a calculated one from the Open Quantum Materials Database"}, "ground_state": {"method": "r²SCAN", "program": "dft", "energy_above_hull_meV_per_atom": 27, "band_gap_eV": 0.0, "band_gap_with_spin_orbit_eV": 0.0, "magnetic_order": "none"}, "notes_on_the_results": {"notes": ["When HSE06 is made self-consistent with spin–orbit coupling, there is still no gap.", "The remaining notes are on the crystal's structure and ground state.", "The crystal lies 27 meV per atom above another structure of this formula, one built by analogy with a form of LaRh₂SnSb, in space group P4/nmm too but with its atoms arranged differently."]}, "run_times": {"this_property": ["HSE06 single point with band energies (10 atoms, 72 k-points, bands at 5 k-points): 29 s on 16 vCPUs (AMD EPYC).", "r²SCAN+SOC single point with band energies (10 atoms, 128 k-points, with a search for the band edges over many further k-points): 16 s on 16 vCPUs (AMD EPYC).", "HSE06+SOC single point with band energies (10 atoms, 72 k-points, bands at 2 k-points): 2.6 min on 32 vCPUs (AMD EPYC).", "Together these used 94 vCPU-minutes."]}}